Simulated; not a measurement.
{"formula": "SrAg2Ge2", "space_group": "I4/mmm", "property": "surface energy and work function", "of": {"face": "(1 0 1)", "termination": "half a plane of Sr, with Ag at 1.03 Å beneath it as cut"}, "method": {"name": "r²SCAN on a slab", "program": "dft", "known_error": "In our r²SCAN tests, work functions were 0.2 eV too low on average and up to 0.7 (37 faces of 16 crystals), and five elements' mean surface energies within 21% of measurement; compounds' are untested."}, "notes": ["The surface stress is rough: in our test on one face of a metal, it went from 0.8 to 1.9 N/m with the mesh and the thickness.", "The cut leaves half of one plane on each side, and a face that ends in a whole plane can have very different values.", "The cut breaks 15.4 Sr–Ag (3.50 Å), 15.4 Sr–Ge (3.39 Å), 7.7 Ag–Ag (3.16 Å) and 7.7 Ag–Ge (2.67 Å) bonds per nm², for the two new faces together.", "The slab is bare and stoichiometric. A learned potential (PET-OMat) chose its cut and starting positions, from which r²SCAN relaxed it. A reconstruction may have been missed, and no other thickness was tried."], "values": {"surface_energy_J_per_m2": 0.9, "work_function_eV": 2.61, "tensile_surface_stress_averaged_over_directions_N_per_m": 0.4, "outer_atoms_move_out_from_slab_middle_A": {"Sr": -0.31}}, "structure": {"cell": {"a": 4.469, "c": 10.766}, "sites": [["Sr", "2a", 0, 0, 0], ["Ag", "4d", 0, 0.5, 0.25], ["Ge", "4e", 0, 0, 0.3861]], "relaxed_in": "r²SCAN", "starting_structure": "a measured one from the Crystallography Open Database", "slab": {"atoms": 40, "thickness_A": 16.5, "surface_cell": {"a": 6.24, "b": 8.94, "gamma": 69.0}}}, "ground_state": {"method": "r²SCAN", "program": "dft", "energy_above_hull_meV_per_atom": 0, "magnetic_order": "none"}, "notes_on_the_results": {"notes": ["Another cut of this face gives 0.95 J/m², as the mean of its two sides."]}, "run_times": {"this_property": ["The learned potential PET-OMat, first guess at the structure, which DFT may not use (5 atoms): 8 s on 4 vCPUs (AMD EPYC).", "The learned potential PET-OMat, screening and relaxations of candidate slabs, 3 runs (at most 112 atoms): from 32 s (1 face) to 2.9 min (12 faces) on 16 vCPUs, summing to 4.0 min.", "r²SCAN relaxation in a fixed cell, 5 runs (cell with vacuum): from 12 s (15 atoms, 81 k-points, 4 steps) to 80 s (20 atoms, 81 k-points, 6 steps) on 16 vCPUs (AMD EPYC), summing to 4.3 min.", "r²SCAN single point, 7 runs: from 14 s (15 atoms, 169 k-points, cell with vacuum) to 1.7 min (10 atoms, 1,008 k-points) on 16 vCPUs, summing to 6.4 min.", "r²SCAN single point, 3 runs (5 atoms): from 16 s (13×13×13 k-mesh) to 63 s (1,944 k-points) on 4 vCPUs (AMD EPYC), summing to 2.1 min.", "Together these used 4.1 vCPU-hours.", "These runs were for 5 cuts of its faces together."]}}